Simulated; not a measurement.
{"formula": "Ru2FeSn", "space_group": "Fm-3m", "property": "orbital make-up of the electronic states", "method": {"name": "r²SCAN, with Löwdin's projections of the states", "program": "our DFT code", "known_error": "In our tests on 61 crystals, our DFT code and VASP agreed within 0.05 eV on a centre and 1 point on a share nine times in ten, but another choice of orbitals often changes a share by 10 to 60% of itself, and typically moves a centre by 0.1 eV, or by 0.3 for an early metal's d and 0.7 for a metal's p."}, "notes": ["Our DFT code projects the states on free atoms' orbitals, made orthogonal by Löwdin's method, and our own script averages over energy, so counts and shares are approximate.", "A shell's centre is the mean energy of the middle 80% of its filled states, over all its element's atoms, and its marks are the means around their 10% and 90% points. Its count includes its share of the bonds, so a formally empty shell has one too.", "Energies are from the Fermi level, and states are counted down to −12 eV, or −17 for Sn 5s and Sn 5p. A shell may have gaps between its marks, so its centre is a mean and needn't be a level. Weight in a distant band can pull a mark far out, and the centre too.", "Densities of states are of both spins, and are converged to about 5%, except beside narrow peaks and in dips. Those at the Fermi level are averaged over about 0.1 eV, so beside a steep edge they take in its tail.", "The rest of the states lies in shells that aren't named, such as most elements' outer s, or in no orbital, as between the atoms. Most metals' empty p shells aren't projected on, so their neighbours' counts and shares take in part of that weight.", "These states are calculated without spin–orbit coupling, which would split Sn 5p.", "The remaining notes are on the crystal's structure and ground state.", "r²SCAN can give a metal moments that are too large, or that the real one lacks, and can choose the wrong order."], "values": {"filled_shells": {"Ru 4d": {"electrons_per_atom": 7.6, "centre_eV": -2.2, "lower_mark_eV": -4.8, "upper_mark_eV": -0.5}, "Fe 3d": {"electrons_per_atom": 6.4, "centre_eV": -3.47, "lower_mark_eV": -5.0, "upper_mark_eV": -1.3}, "Sn 5s": {"electrons_per_atom": 1.3, "centre_eV": -8.54, "lower_mark_eV": -9.7, "upper_mark_eV": -4.0}, "Sn 5p": {"electrons_per_atom": 2.7, "centre_eV": -4.08, "lower_mark_eV": -6.0, "upper_mark_eV": -1.6}}, "states_at_the_fermi_level_per_eV_per_atom": 0.47, "mean_states_per_eV_per_atom_in_ranges_from_the_fermi_level": {"−1.5 to 0 eV": 1.14, "−0.3 to 0 eV": 0.8, "0 to 0.3 eV": 0.3, "0 to 1.5 eV": 0.61}, "shares_at_the_fermi_level_percent": {"Ru 4d": 82, "Fe 3d": 8, "Sn 5p": 4, "Sn 5s": 1, "the rest": 5}, "states_at_the_fermi_level_per_eV_per_atom_of_its_element": {"Ru 4d": 0.77, "Fe 3d": 0.15, "Sn 5s": 0.013, "Sn 5p": 0.08}}, "structure": {"cell": {"a": 6.184}, "sites": [["Ru", "8c", 0.25, 0.25, 0.25], ["Fe", "4a", 0, 0, 0], ["Sn", "4b", 0.5, 0.5, 0.5]], "relaxed_in": "r²SCAN", "starting_structure": "a measured one from the Crystallography Open Database"}, "ground_state": {"method": "r²SCAN", "program": "our DFT code", "energy_above_hull_meV_per_atom": 0, "magnetic_order": "ferromagnetic"}, "notes_on_the_results": {"notes": ["Within 1.5 eV of the Fermi level the density of states, per eV and atom and averaged over about 0.1 eV, is highest (1.96) at −1.20 eV. It stays above half of that from −2.08 to −1.02 eV. Within 1.5 eV of the Fermi level it is lowest (0.15) at +0.65 eV."]}, "run_times": {"this_property": ["Our DFT code, r²SCAN single point with density of states (4 atoms, 10×10×10 k-mesh, 18×18×18 k-mesh for the density of states, spin-polarised): 25 s on 4 vCPUs (AMD EPYC)."]}}